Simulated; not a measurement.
{"formula": "FeAl2F9", "space_group": "P-3m1", "property": "refractive index and optical absorption", "method": {"name": "r²SCAN+U by independent particles, moved to HSE06's gap, without excitons, local fields, phonons or spin–orbit coupling", "program": "dft", "known_error": "We have no test on magnets, and in our tests on 54 other crystals with direct gaps over 1.2 eV, it missed the refractive index measured below the gap by 3% on average."}, "notes": ["In a magnet one shift for all transitions is crude, and those within an ion's own shell, which colour many such crystals, are missing.", "The onsets share the error of HSE06's gap. In our tests on 44 magnetic insulators of 3d metals, HSE06 missed the measured gap, mostly an edge of absorption, by 0.7 eV on average, and was usually too wide.", "The remaining notes are on the crystal's structure and ground state.", "In our tests on five chlorides and bromides, the gap in r²SCAN with a U was up to 1.5 eV too narrow. We have tested no fluoride, whose gap may be several eV too narrow.", "r²SCAN+U can choose the wrong magnetic order, or give one to a crystal that really has none."], "structure": {"cell": {"a": 5.204, "c": 6.405}, "sites": [["Fe", "1a", 0, 0, 0], ["Al", "2d", "1/3", "2/3", 0.3423], ["F", "3f", 0.5, 0, 0.5], ["F", "6i", 0.1721, 0.8279, 0.1773]], "relaxed_in": "r²SCAN+U (U = 2.5 eV on Fe)", "starting_structure": "a calculated one, made by putting other elements into a structure from the Materials Project or the Crystallography Open Database and relaxing it with the learned potential PET-OMat"}, "values": {"refractive_index_at_long_wavelengths": 1.4, "electronic_permittivity": 1.97, "refractive_index_at_589_nm": 1.41, "refractive_index_at_589_nm_by_polarisation": {"across c": 1.41, "along c": 1.42}, "birefringence_at_long_wavelengths": 0.004, "birefringence_at_589_nm": 0.004, "abbe_number": 59, "onset_of_direct_absorption_at_1_per_μm_eV": 5.78, "onset_above_band_gap_eV": 0.1, "onset_of_direct_absorption_at_10_per_μm_eV": 5.99, "direct_absorption_at_589_nm_per_μm": 0, "efficiency_of_an_ideal_solar_cell_0.5_μm_thick_by_direct_absorption_percent": 0.0}, "ground_state": {"method": "r²SCAN+U", "program": "dft", "energy_above_hull_meV_per_atom": 25, "magnetic_order": "antiferromagnetic"}, "notes_on_the_results": {"notes": ["Every transition is moved up by 1.43 eV, which makes the least direct gap 5.69 eV, as in HSE06. That is also its band gap, to within 0.02 eV.", "The transition across r²SCAN+U's least direct gap is forbidden or nearly so: its Kane energy 2|p|²/m is under 0.01 eV. No transition at that point up to 3.0 eV higher has a mean Kane energy of 1 eV.", "The polarisations' onsets lie close together: their spread, from where one reaches 1 per μm to where all do, is 0.05 eV.", "Up to 13 eV, the mean ε₂, smoothed by 0.1 eV, has peaks of 1.4 at 6.4 eV, 0.63 at 7.7 eV and 1.0 at 9.7 eV."]}, "run_times": {"this_property": ["HSE06 single point with band energies (24 atoms, 24 k-points, bands at 3 k-points, spin-polarised): 43 s on 16 vCPUs (AMD EPYC).", "r²SCAN+U single point with independent-particle optics, 2 runs (24 atoms, 144 k-points, spin-polarised): 28 s (1 k-point for the optics, 50 empty bands) and 11 min (77 empty bands, k·p interpolation between the k-points) on 16 vCPUs (AMD EPYC).", "Together these used 3.2 vCPU-hours."]}}